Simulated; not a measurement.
{"formula": "Mo4Co3", "space_group": "P6/mmm", "property": "electric field gradients and quadrupole couplings", "method": {"name": "r²SCAN", "program": "dft", "known_error": "In our tests on 74 crystals, none a known magnet or with a U, 83 quadrupole couplings lay typically 10% from the measured ones, but small ones can be far off, and in four salts with nearly degenerate d orbitals Fe's Mössbauer splittings were mostly 1.6 to 3 times too large."}, "notes": ["The gradients are for atoms at rest. Vzz is the tensor's principal value of largest size. A coupling is the size of eQVzz/h, for the isotope's tabulated quadrupole moment Q (Stone, IAEA, INDC(NDS)-0833, 2021). A site's number counts its element's sites in the structure's order.", "The gradients are those of the magnetic state, whose order, uneven filling of the orbitals or slight distortion can give a site a gradient or an asymmetry that the structure's symmetry forbids. Where it makes a site's atoms differ, the largest is given. An NQR line leaves out the hyperfine field of that order, which would split it.", "The remaining notes are on the crystal's structure and ground state.", "r²SCAN puts the magnetic metals Cr, Fe and Co too low in energy beside many of their compounds, so one that has been made can seem unstable, most of all where that element is among its competing phases.", "r²SCAN can give a metal moments that are too large, or that the real one lacks, and can choose the wrong order."], "caution": "Some of these results are doubtful; see the notes after them.", "values": {"sites": {"Mo1": {"Vzz_1e21_V_per_m2": 2.55, "asymmetry": 0.0, "isotope": "95Mo", "quadrupole_coupling_size_MHz": 1.36, "highest_NQR_line_MHz": 0.408}, "Mo2": {"Vzz_1e21_V_per_m2": 9.23, "asymmetry": 0.0, "isotope": "95Mo", "quadrupole_coupling_size_MHz": 4.91, "highest_NQR_line_MHz": 1.47}, "Co": {"Vzz_1e21_V_per_m2": -4.15, "asymmetry": 0.78, "Vzz_axis": "at right angles to c", "isotope": "59Co", "quadrupole_coupling_size_MHz": 42.2, "highest_NQR_line_MHz": 8.45}}}, "structure": {"cell": {"a": 4.731, "c": 4.858}, "sites": [["Mo", "2c", "1/3", "2/3", 0], ["Mo", "2e", 0, 0, 0.2428], ["Co", "3g", 0.5, 0, 0.5]], "relaxed_in": "r²SCAN", "starting_structure": "a calculated one from the Alexandria database"}, "ground_state": {"method": "r²SCAN", "program": "dft", "energy_above_hull_meV_per_atom": 121, "magnetic_order": "ferromagnetic"}, "notes_on_the_results": {"notes": ["By Löwdin's projections, Co's d orbitals hold 7.70 electrons, and dxy + dx²−y² − (dxz + dyz)/2 − dz² is −0.15, with z along the axis of Vzz. These counts move charge from anions to cations, so they compare only between sites with like neighbours, and to about 0.03 electron. A positive imbalance makes Vzz more positive, but uneven p orbitals, which aren't counted, often outweigh it.", "At Mo1 and Mo2, a coarser mesh of k-points may change the gradient by up to a quarter, or by 0.04 × 10²¹ V/m² where it is small."]}, "run_times": {"this_property": ["r²SCAN single point with electric field gradients, 2 runs (7 atoms, spin-polarised): 37 s (2,548 k-points) and 50 s (17×17×17 k-mesh) on 16 vCPUs (AMD EPYC).", "r²SCAN single point (7 atoms, 1,210 k-points, spin-polarised): 66 s on 4 vCPUs (AMD EPYC).", "Together these used 28 vCPU-minutes."]}}